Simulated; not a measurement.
{"formula": "Bi3IrO7", "space_group": "P-1", "property": "band gap", "method": {"name": "HSE06, without phonons or spin–orbit coupling", "program": "dft", "known_error": "In our one test on a magnet of a 4d or 5d metal HSE06's gap was about 2 eV wider than the measured one, and in 44 magnetic insulators of 3d metals it missed by 0.7 eV on average."}, "notes": ["Whether the gap is direct is judged in the zone of the magnetic cell, which is twice as large as the crystal's primitive cell and folds its bands.", "Spin–orbit coupling, which is left out, may narrow or close this gap.", "In our tests on 266 insulators with bismuth, it took 0.45 eV off the gap in the median, and up to 1.7.", "HSE06 with spin–orbit coupling isn't set up here for magnets.", "An atomic sphere holds only a third to three quarters of a 4d or 5d ion's spin.", "The remaining notes are on the crystal's structure and ground state.", "The ground state's band edges weren't searched for again with spin–orbit coupling, so its gap with that may be too wide. The ground state's two gaps alone don't show whether spin–orbit coupling has inverted the bands.", "Without a U, r²SCAN can turn an insulating oxide or halide with moments into a metal.", "The magnetic orders were compared without spin–orbit coupling, which is strong on Ir, and can change which is lowest.", "r²SCAN can give a metal moments that are too large, or that the real one lacks, and can choose the wrong order."], "caution": "Some of these results are doubtful; see the notes after them.", "values": {"band_gap_eV": 0.6, "gap_type": "indirect", "least_direct_gap_eV": 0.82, "band_gap_with_spin_orbit_eV": null, "sizes_of_the_largest_moments_within_atomic_spheres_μB": {"Ir": 0.77, "O": 0.19}}, "structure": {"cell": {"a": 6.477, "b": 7.038, "c": 7.475, "alpha": 74.51, "beta": 89.76, "gamma": 76.76}, "sites": [["Bi", "2i", 0.2409, 0.5589, 0.3595], ["Bi", "2i", 0.2655, 0.5009, 0.873], ["Bi", "2i", 0.4729, 0.0064, 0.2543], ["Ir", "1a", 0, 0, 0], ["Ir", "1b", 0, 0, 0.5], ["O", "2i", 0.0941, 0.923, 0.2691], ["O", "2i", 0.116, 0.7062, 0.6064], ["O", "2i", 0.1256, 0.7059, 0.0434], ["O", "2i", 0.2748, 0.0586, 0.9531], ["O", "2i", 0.2777, 0.0552, 0.5161], ["O", "2i", 0.4691, 0.3621, 0.175], ["O", "2i", 0.4762, 0.3376, 0.652]], "relaxed_in": "r²SCAN", "starting_structure": "a guess, made by putting other elements into another crystal's structure, and relaxing or resizing it with learned potentials"}, "ground_state": {"method": "r²SCAN", "program": "dft", "energy_above_hull_meV_per_atom": 0, "band_gap_eV": 0.0, "band_gap_with_spin_orbit_eV": 0.08, "magnetic_order": "antiferromagnetic"}, "notes_on_the_results": {"notes": ["HSE06 can hold up moments and open a false gap in a compound of a 4d or 5d metal that is really a metal, as many ruthenates and molybdates are.", "The structure was relaxed as a metal's, since r²SCAN leaves it no gap."]}, "run_times": {"this_property": ["HSE06 single point with band energies, 5 runs (44 atoms, 18 k-points, spin-polarised): from 2.2 min (bands at 8 k-points) to 3.9 min (bands at 15 k-points) on 32 vCPUs (AMD EPYC), summing to 16 min.", "PBEsol+U single point, 5 runs (44 atoms, 4 k-points, spin-polarised): 17 to 24 s each on 4 vCPUs (AMD EPYC), summing to 96 s.", "PBEsol+U search for the lowest filling of the orbitals (44 atoms, 4 k-points, spin-polarised, light settings): 2.3 min on 4 vCPUs (AMD EPYC).", "HSE06 single point with band energies (44 atoms, 18 k-points, bands at 8 k-points, spin-polarised): 29 min on 32 vCPUs (AMD EPYC).", "Together these used 24 vCPU-hours."]}}